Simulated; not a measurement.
{"formula": "MgPt5As", "space_group": "P4/mmm", "property": "surface energy and work function", "of": {"face": "(1 0 1)", "terminations": ["Pt, with Pt at 0.20 Å and MgAs at 0.96 Å beneath it as cut", "Pt, with Pt at 0.76 Å and Pt at 0.96 Å beneath it as cut"]}, "method": {"name": "r²SCAN on a slab", "program": "dft", "known_error": "In our r²SCAN tests, work functions were 0.2 eV too low on average and up to 0.7 (37 faces of 16 crystals), and five elements' mean surface energies within 21% of measurement; compounds' are untested."}, "notes": ["The surface stress is rough: in our test on one face of a metal, it went from 0.8 to 1.9 N/m with the mesh and the thickness.", "The cut breaks 28.0 Pt–Pt (2.79 to 3.15 Å), 12.4 Mg–Pt (2.79 to 2.80 Å) and 6.2 Pt–As (2.52 Å) bonds per nm², for the two new faces together.", "The slab's two sides differ, so its energy and stress are their means, and any pair of numbers is in the order of the terminations.", "The slab is bare and stoichiometric. A learned potential (PET-OMat) chose its cut and starting positions, from which r²SCAN relaxed it, with its middle held. A reconstruction may have been missed, and no other thickness was tried.", "The values leave out spin–orbit coupling."], "structure": {"cell": {"a": 3.948, "c": 7.126}, "sites": [["Mg", "1a", 0, 0, 0], ["Pt", "1c", 0.5, 0.5, 0], ["Pt", "4i", 0, 0.5, 0.2793], ["As", "1d", 0.5, 0.5, 0.5]], "relaxed_in": "r²SCAN", "starting_structure": "a calculated one from the Materials Project", "slab": {"atoms": 28, "thickness_A": 13.8, "surface_cell": {"a": 3.95, "b": 8.15, "gamma": 90.0}}}, "values": {"mean_surface_energy_J_per_m2": 1.87, "work_function_eV": [4.9, 4.9], "mean_tensile_surface_stress_averaged_over_directions_N_per_m": 0.7, "outer_atoms_move_out_from_slab_middle_A": [{"Pt": -0.14}, {"Pt": -0.22}]}, "ground_state": {"method": "r²SCAN", "program": "dft", "energy_above_hull_meV_per_atom": 0, "magnetic_order": "none"}, "notes_on_the_results": {"notes": ["Another cut of this face gives 1.83 J/m²."]}, "run_times": {"this_property": ["The learned potential PET-OMat, first guess at the structure, which DFT may not use (7 atoms): 9 s on 4 vCPUs (AMD EPYC).", "The learned potential PET-OMat, screening and relaxations of candidate slabs, 3 runs (at most 112 atoms): from 33 s (1 face) to 3.3 min (13 faces) on 16 vCPUs, summing to 5.0 min.", "r²SCAN relaxation in a fixed cell, 5 runs (cell with vacuum): from 28 s (28 atoms, 49 k-points, 5 steps) to 88 s (56 atoms, 30 k-points, 4 steps) on 16 vCPUs (AMD EPYC), summing to 5.7 min.", "r²SCAN single point, 8 runs: from 16 s (14 atoms, 10×10×10 k-mesh) to 2.0 min (56 atoms, 49 k-points, cell with vacuum) on 16 vCPUs (AMD EPYC), summing to 8.8 min.", "r²SCAN single point, 2 runs (7 atoms): 55 s (1,904 k-points) and 79 s (1,862 k-points) on 4 vCPUs (AMD EPYC).", "Together these used 5.3 vCPU-hours.", "These runs were for 5 cuts of its faces together."]}}